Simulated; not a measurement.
{"formula": "Mg2Pd3Pt4", "space_group": "C2/m", "property": "relaxed structure and formation energy", "method": {"name": "r²SCAN", "program": "our DFT code", "known_error": "On alloys and other crystals with few anions or none in our tests, it missed measured formation enthalpies by 0.05 eV per atom and volumes by 1.5% on average. Its competing phases and elements may have used any of our builds. Put on one zero, their energies agreed within 0.13 meV per atom in nine of ten, but about one magnetic run in fifty ended in another state."}, "notes": ["A learned potential took the relaxation's first steps, and DFT finished it. No distortion of lower symmetry was looked for, except any that an order of spins or orbitals brings, so the crystal may be unstable against one.", "The values with spin–orbit coupling rest on a further run, with no atom moved. All the others leave it out. In our tests on six compounds, our DFT code and VASP differed by 0.01 eV per atom on average in the coupling's effect on the formation energy.", "The hull is built from a list of measured and predicted phases of these elements, in the same method. Most of those were relaxed by a learned potential and then loosely by DFT, which in a few left the potential's cell as it was.", "In our tests the cohesive energies of 22 transition metals missed by 0.4 eV per atom on average, and a compound carries its elements' errors in proportion.", "The states at the Fermi level are averaged over about 0.1 eV.", "A label such as Pd1 counts that element's sites, in the structure's order.", "The formation energy is relative to hcp Mg, fcc Pd (ferromagnetic in r²SCAN, unlike the real metal; the moments lower that metal by about 10 meV per Pd atom) and fcc Pt.", "Our list of phases has no other structure of this formula, so none was compared."], "values": {"formation_energy_eV_per_atom": -0.482, "energy_above_hull_meV_per_atom": 34, "cohesive_energy_eV_per_atom": 4.75, "band_gap_eV": 0.0, "states_at_fermi_level_per_eV_per_atom": 0.7, "unenhanced_sommerfeld_coefficient_mJ_per_K2_per_mol_of_atoms": 1.65, "density_g_per_cm3": 13.91, "volume_Å3_per_atom": 15.24, "magnetic_order": "none", "formation_energy_with_spin_orbit_eV_per_atom": -0.466, "band_gap_with_spin_orbit_eV": 0.0, "states_at_fermi_level_with_spin_orbit_per_eV_per_atom": 0.73, "dimensions_of_bonding": 3, "is_polar": false, "nearest_neighbours_Å": {"Mg–Pd": 2.76, "Pt–Pt": 2.76}, "neighbours": {"Mg": "5 Pd (3 at 2.76 and 2 at 2.80 Å) and 7 Pt at 2.76 to 2.81 Å [cuboctahedron]", "Pd1": "4 Mg at 2.76 Å and 8 Pt (2 at 2.77, 2 at 2.78 and 4 at 2.80 Å) [cuboctahedron]", "Pd2": "3 Mg (1 at 2.76 and 2 at 2.80 Å), 3 Pd (2 at 2.77 and 1 at 2.78 Å) and 6 Pt at 2.78 to 2.82 Å [cuboctahedron]", "Pt1": "3 Pt (2 at 2.76 and 1 at 2.77 Å), 3 Mg (1 at 2.76 and 2 at 2.81 Å) and 6 Pd (3 at 2.78, 2 at 2.79 and 1 at 2.82 Å) [cuboctahedron]", "Pt2": "4 Pt at 2.76 Å, 4 Mg (2 at 2.77 and 2 at 2.80 Å) and 4 Pd (1 at 2.77 and 3 at 2.80 Å) [cuboctahedron]"}, "shortest_distances_of_other_pairs_Å": {"Mg–Mg": 3.86}, "lowest_mixture_of_other_formulas": [{"formula": "MgPt3", "space_group": "Pm-3m", "share_of_atoms": 0.593, "formation_energy_eV_per_atom": -0.625, "structure_is_from": "the Materials Project"}, {"formula": "MgPd5", "space_group": "Cmmm", "share_of_atoms": 0.333, "formation_energy_eV_per_atom": -0.334, "structure_is_from": "Alexandria"}, {"formula": "MgPd3", "space_group": "I4/mmm", "share_of_atoms": 0.074, "formation_energy_eV_per_atom": -0.471, "structure_is_from": "the Materials Project"}], "energy_above_that_mixture_meV_per_atom": 34}, "structure": {"cell": {"a": 8.832, "b": 3.948, "c": 8.329, "beta": 109.25}, "sites": [["Mg", "4i", 0.3361, 0, 0.7795], ["Pd", "2a", 0, 0, 0], ["Pd", "4i", 0.3334, 0, 0.4473], ["Pt", "4i", 0.0048, 0, 0.6681], ["Pt", "4i", 0.3322, 0, 0.1104]], "relaxed_in": "r²SCAN", "before_relaxation": {"source": "a calculated one from the Alexandria database", "space_group": "C2/m", "cell": {"a": 8.91, "b": 3.985, "c": 8.402, "beta": 109.36}, "sites": [["Mg", "4i", 0.3359, 0, 0.7789], ["Pd", "2a", 0, 0, 0], ["Pd", "4i", 0.3329, 0, 0.4464], ["Pt", "4i", 0.0046, 0, 0.6678], ["Pt", "4i", 0.3325, 0, 0.1105]]}}, "notes_on_the_results": {"notes": ["No lower state came from starting with parallel or opposed spins."]}, "run_times": {"relaxation_and_ground_state": ["The learned potential PET-MAD, first guess at the structure, which DFT may not use (9 atoms): 13 s on 4 vCPUs (AMD EPYC).", "Our DFT code, r²SCAN single point, 4 runs (9 atoms): from 9 s (288 k-points, light settings) to 16 s (240 k-points, light settings) on 4 vCPUs (AMD EPYC), summing to 51 s.", "Our DFT code, r²SCAN single point, 9 runs: from 8 s (9 atoms, 240 k-points, spin-polarised, light settings) to 25 s (18 atoms, 144 k-points, spin-polarised, light settings) on 16 vCPUs (AMD EPYC), summing to 2.1 min.", "Our DFT code, r²SCAN relaxation, 2 runs (9 atoms): 12 s (288 k-points, 5 steps) and 19 s (675 k-points, 4 steps) on 16 vCPUs (AMD EPYC).", "Our DFT code, r²SCAN single point with band energies (9 atoms, 320 k-points, bands at 482 k-points): 22 s on 16 vCPUs (AMD EPYC).", "Our DFT code, r²SCAN single point with density of states (9 atoms, 144 k-points, 1,152-point k-mesh for the density of states): 13 s on 16 vCPUs (AMD EPYC).", "Our DFT code, r²SCAN+SOC single point with density of states (9 atoms, 144 k-points, 1,152-point k-mesh for the density of states): 36 s on 16 vCPUs (AMD EPYC).", "Together these used 65 vCPU-minutes."]}}